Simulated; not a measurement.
{"formula": "Rb2Y2Te3S", "space_group": "P3m1", "property": "relaxed structure and formation energy", "method": {"name": "r²SCAN+rVV10", "program": "dft"}, "notes": ["A learned potential took the relaxation's first steps, and DFT finished it. No distortion of lower symmetry was looked for, except any that an order of spins or orbitals brings, so the crystal may be unstable against one.", "The values with spin–orbit coupling rest on a further run, with no atom moved. All the others leave it out.", "The hull is built from a list of measured and predicted phases of these elements, in the same method. Most of those were relaxed by a learned potential and then loosely by DFT, which in a few left the potential's cell as it was.", "In our tests the cohesive energies of 22 transition metals missed by 0.4 eV per atom on average, and a compound carries its elements' errors in proportion.", "A label such as Rb1 counts that element's sites, in the structure's order.", "Our list of phases has no other structure of this formula, so none was compared.", "The gap in r²SCAN+rVV10 is typically 20 to 30% too narrow, by our tests.", "With spin–orbit coupling a gap in r²SCAN+rVV10 is usually too narrow, so it needn't be nearer the real one than the gap without."], "values": {"formation_energy_eV_per_atom": -1.757, "energy_above_hull_meV_per_atom": 33, "cohesive_energy_eV_per_atom": 4.37, "band_gap_eV": 1.45, "gap_is_direct": false, "least_direct_gap_eV": 2.28, "density_g_per_cm3": 4.65, "volume_Å3_per_atom": 34.06, "magnetic_order": "none", "formation_energy_with_spin_orbit_eV_per_atom": -1.752, "band_gap_with_spin_orbit_eV": 1.16, "least_direct_gap_with_spin_orbit_eV": 1.99, "dimensions_of_bonding": 3, "is_polar": true, "nearest_neighbours_Å": {"Y–S": 2.84, "Y–Te": 3.07, "Rb–S": 3.4, "Rb–Te": 3.58}, "neighbours": {"Rb1": "3 S at 3.40 Å and 3 Te at 3.58 Å [RbS₃Te₃ trigonal prism]", "Rb2": "6 Te (3 at 3.58 and 3 at 3.59 Å) [RbTe₆ trigonal prism]", "Y1": "3 S at 2.84 Å and 3 Te at 3.08 Å [YS₃Te₃ octahedron, angles 85 to 100°]", "Y2": "6 Te at 3.07 Å [YTe₆ octahedron]", "Te1, Te2 and Te3": "3 Y at 3.07 to 3.08 Å and 3 Rb at 3.58 to 3.59 Å", "S": "3 Y at 2.84 Å and 3 Rb at 3.40 Å"}, "lowest_mixture_of_other_formulas": [{"formula": "RbYTe2", "space_group": "R-3m", "share_of_atoms": 0.75, "formation_energy_eV_per_atom": -1.66, "structure_is_by_analogy": true}, {"formula": "RbYS2", "space_group": "R-3m", "share_of_atoms": 0.25, "formation_energy_eV_per_atom": -2.182, "structure_is_from": "the Materials Project"}], "energy_above_that_mixture_meV_per_atom": 33}, "structure": {"cell": {"a": 4.357, "c": 16.576}, "sites": [["Rb", "1a", 0, 0, 0], ["Rb", "1b", "1/3", "2/3", 0.4791], ["Y", "1c", "2/3", "1/3", 0.2178], ["Y", "1c", "2/3", "1/3", 0.7397], ["Te", "1a", 0, 0, 0.3254], ["Te", "1a", 0, 0, 0.6337], ["Te", "1b", "1/3", "2/3", 0.8461], ["S", "1b", "1/3", "2/3", 0.1377]], "relaxed_in": "r²SCAN+rVV10", "before_relaxation": {"source": "a calculated one from the Open Quantum Materials Database", "space_group": "P3m1", "cell": {"a": 4.388, "c": 16.758}, "sites": [["Rb", "1a", 0, 0, 0], ["Rb", "1b", "1/3", "2/3", 0.4788], ["Y", "1c", "2/3", "1/3", 0.2181], ["Y", "1c", "2/3", "1/3", 0.7389], ["Te", "1a", 0, 0, 0.3253], ["Te", "1a", 0, 0, 0.6331], ["Te", "1b", "1/3", "2/3", 0.845], ["S", "1b", "1/3", "2/3", 0.1391]]}}, "notes_on_the_results": {"notes": ["Through its 3 Te and 3 S, Y1 shares edges with 6 Y. Through its 6 Te, Y2 shares edges with 6 Y. That count leaves out Rb.", "The formation energy is relative to bcc Rb, hcp Y (ferromagnetic in r²SCAN+rVV10, unlike the real metal; the moments lower that metal by about 40 meV per Y atom), trigonal Te and orthorhombic S₈.", "No moments survive from a start with parallel spins.", "The band gap is indirect, from Γ to M. The least direct gap lies at Γ."], "on_the_method": {"known_error": "On compounds with a large volume per atom in our tests, it missed measured formation enthalpies by 0.06 eV per atom and volumes by 1.7% on average. Its competing phases and elements may have used any of our builds. Put on one zero, their energies agreed within 0.13 meV per atom in nine of ten, but about one magnetic run in fifty ended in another state."}}, "run_times": {"relaxation_and_ground_state": ["The learned potential PET-MAD, first guess at the structure, which DFT may not use (8 atoms): 8 s on 4 vCPUs (AMD EPYC).", "r²SCAN+rVV10 single point, 3 runs (8 atoms): from 11 s (36 k-points) to 29 s (225 k-points) on 4 vCPUs, summing to 53 s.", "r²SCAN+rVV10 relaxation (8 atoms, 36 k-points, 6 steps): 18 s on 4 vCPUs (Intel Xeon).", "r²SCAN+rVV10 single point with band energies, 3 runs (8 atoms, 36 k-points): from 17 s (bands at 12 k-points) to 31 s (bands at 50 k-points) on 4 vCPUs (Intel Xeon), summing to 68 s.", "r²SCAN+rVV10+SOC single point with band energies, 2 runs (8 atoms, 36 k-points): 12 s (bands at 10 k-points) and 13 s (with a search for the band edges over many further k-points) on 16 vCPUs (Intel Xeon).", "Together these used 16 vCPU-minutes."]}}